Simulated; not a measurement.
{"formula": "CuInPoSe", "space_group": "I2_12_12_1", "property": "band gap", "method": {"name": "HSE06, without phonons or spin–orbit coupling, but for the values that name the coupling", "program": "dft", "known_error": "In our tests on 80 compounds of Cu or Ag, HSE06 missed the measured gap by 0.35 eV on average, and was usually too narrow."}, "notes": ["The change that spin–orbit coupling makes to the gap is from HSE06 made self-consistent with it.", "The remaining notes are on the crystal's structure and ground state.", "Nearly all the compounds of Po from which the hull is built are copies of like elements' compounds, so a missing competing phase is likelier than usual.", "r²SCAN+rVV10 puts Cu's and Ag's filled d levels too high, so such a compound's gap is typically 0.6 to 1.1 eV too narrow, and can close."], "caution": "Some of these results are doubtful; see the notes after them.", "structure": {"cell": {"a": 6.086, "b": 6.076, "c": 12.26}, "sites": [["Cu", "4c", 0, 0.25, 0.1509], ["In", "4c", 0, 0.25, 0.6301], ["Po", "4b", 0.25, 0.4501, 0], ["Se", "4a", 0.2302, 0, 0.25]], "relaxed_in": "r²SCAN+rVV10", "starting_structure": "a guess, made by putting other elements into another crystal's structure, with its cell estimated from like compounds, by learned potentials and a fit to DFT's volumes"}, "values": {"band_gap_eV": 0.14, "gap_type": "direct", "valence_top_at": "Γ", "conduction_bottom_at": "Γ", "least_direct_gap_eV": 0.14, "band_gap_with_spin_orbit_eV": 0.0}, "ground_state": {"method": "r²SCAN+rVV10", "program": "dft", "energy_above_hull_meV_per_atom": 60, "band_gap_eV": 0.0, "band_gap_with_spin_orbit_eV": 0.0, "magnetic_order": "none"}, "notes_on_the_results": {"notes": ["With the coupling, any gap is under 0.05 eV."]}, "run_times": {"this_property": ["HSE06 single point with band energies, 10 runs (8 atoms): from 20 s (32 k-points, bands at 4 k-points) to 92 s (75 k-points, bands at 4 k-points) on 16 vCPUs, summing to 8.6 min.", "HSE06 single point, 3 runs (8 atoms): from 31 s (48 k-points) to 45 s (75 k-points) on 16 vCPUs (Intel Xeon), summing to 1.8 min.", "HSE06+SOC single point with band energies, 3 runs (8 atoms, 48 k-points): from 5.4 min (bands at 2 k-points) to 16 min (bands at 10 k-points) on 32 vCPUs (Intel Xeon), summing to 34 min.", "Together these used 21 vCPU-hours."]}}